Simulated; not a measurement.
{"formula": "Cs3ThU2Te6", "space_group": "C2/m", "property": "magnetic ground state among collinear orders", "method": {"name": "r²SCAN+rVV10", "program": "dft", "known_error": "On compounds of Ce, Yb and the actinides in our tests, it told rightly whether a magnet has a net moment or is an antiferromagnet in 29 of 41, and gave moments to 30 of 43 that have no magnetic order. Its competing phases and elements may have used any of our builds. Put on one zero, their energies agreed within 0.13 meV per atom in nine of ten, but about one magnetic run in fifty ended in another state."}, "notes": ["The moments are spins alone, and a site's is that within a sphere whose radius is about 0.4 of its atom's shortest bond.", "The values with spin–orbit coupling rest on a further run, with no atom moved and the spins started along c. All the others leave it out. A small change in an actinide's spin doesn't show that the coupling matters little.", "The polarisation is averaged over about 0.1 eV.", "A partly filled 5f shell has several states in r²SCAN, and a calculation can end in one that is up to 0.1 eV per atom above the lowest, with another gap and another ranking of the magnetic orders. In our tests, r²SCAN's volumes for metals with moments on uranium ran from 4% too small to 7% too large.", "The moments on uranium are the spins alone, without the orbital moment, which opposes the spin and is usually as large or larger. The real moments on uranium, and their order, may be quite different, and in many such metals they vanish.", "r²SCAN+rVV10 can give a metal moments that are too large, or that the real one lacks, and can choose the wrong order."], "caution": "Some of these results are doubtful; see the notes after them.", "structure": {"cell": {"a": 7.903, "b": 13.68, "c": 9.343, "beta": 106.35}, "sites": [["Cs", "2a", 0, 0, 0], ["Cs", "4g", 0, 0.3325, 0], ["Th", "2d", 0, 0.5, 0.5], ["U", "4h", 0, 0.1665, 0.5], ["Te", "4i", 0.2356, 0, 0.6992], ["Te", "8j", 0.2317, 0.3345, 0.6988]], "relaxed_in": "r²SCAN+rVV10", "starting_structure": "a calculated one from the Alexandria database"}, "values": {"magnetic_order": "ferromagnetic", "kind_of_order_is_decided_in_this_method": false, "net_moment_μB_per_formula_unit": 6.77, "magnetisation_T": 0.16, "site_moments_μB": {"Th": 0.17, "U": 2.82}, "spin_polarisation_at_fermi_level_percent": 43, "with_spin_orbit": {"sizes_of_spin_moments_μB": {"Th": 0.17, "U": 2.69}, "net_spin_moment_μB_per_formula_unit": 6.57}, "without_it_on_the_same_k_points": {"sizes_of_spin_moments_μB": {"Th": 0.17, "U": 2.82}, "net_spin_moment_μB_per_formula_unit": 6.79}, "list_of_orders": [{"order": "spins opposed in 1/3 of the U–U pairs at 4.55 Å and all at 9.36 Å", "energy_meV_per_magnetic_atom": -7.4}, {"order": "spins opposed in 1/3 of the U–U pairs at 4.55 Å and none at 9.36 Å", "energy_meV_per_magnetic_atom": -5.6}, {"order": "parallel spins", "energy_meV_per_magnetic_atom": 0}, {"order": "spins opposed in none of the U–U pairs at 4.55 Å and all at 9.36 Å", "energy_meV_per_magnetic_atom": 1.2}, {"order": "spins opposed in all of the U–U pairs at 4.55 Å and none at 9.36 Å", "energy_meV_per_magnetic_atom": 35}]}, "ground_state": {"method": "r²SCAN+rVV10", "program": "dft", "energy_above_hull_meV_per_atom": 0}, "notes_on_the_results": {"notes": ["By their coarse meshes of k-points, the list's energies can be several meV off.", "The magnetic order is undecided, since an order that lay near or below parallel spins in rougher runs has no final run on this structure. The values are for the lowest that has one.", "This is the lowest state found from 14 collinear starts. The list's distances and energies, per U, are from rougher runs with fewer k-points, on the structure to which parallel spins first relaxed. With the two compared states relaxed and with the full k-points, the best other state lies 11.2 meV per U higher. The list leaves out further states, from +6.7 up.", "Parallel spins gain 17.2 meV per U by a distortion that changes the crystal's symmetry, to which an opposed order led. Much of that gain may come from another filling of the f orbitals, and not from the atoms' moves.", "Another order, which lay 5.6 meV per U below parallel spins in the rougher runs, has no final run on this state's structure. So their lead may be smaller.", "It isn't a half-metal: the minority spin has a gap of 2.00 eV, but the Fermi level lies 0.17 eV above it. DFT can miss strong correlation in the 5f bands of uranium, so the real states at the Fermi level may be quite different."]}}